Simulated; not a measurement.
{"formula": "Sr2Mn2O4Se", "space_group": "Pnma", "property": "altermagnetism and spin splitting", "method": {"name": "r²SCAN", "program": "dft", "known_error": "Its classing of a given order agreed with a second analysis for all 137 antiferromagnets in our tests, so it is as sure as the calculated order and structure."}, "notes": ["In the calculated order, spins are opposed in all of the Mn1–Mn2 pairs at 2.72 Å. An element's sites are numbered as they come in the structure. The real crystal's pattern can be another.", "The remaining notes are on the crystal's structure and ground state.", "r²SCAN can choose the wrong magnetic order, or give one to a crystal that really has none."], "caution": "The crystal's structure or ground state is in some doubt; see the notes after the results.", "structure": {"cell": {"a": 9.435, "b": 10.341, "c": 6.287}, "sites": [["Sr", "8d", 0.13, 0.0495, 0.2309], ["Mn", "4c", 0.1168, 0.25, 0.7196], ["Mn", "4c", 0.3786, 0.25, 0.5359], ["O", "8d", 0.0235, 0.1286, 0.8943], ["O", "8d", 0.2304, 0.1267, 0.5733], ["Se", "4c", 0.3888, 0.25, 0.1013]], "relaxed_in": "r²SCAN", "starting_structure": "a calculated one from the Materials Project"}, "values": {"is_altermagnet": false, "largest_spin_moment_within_a_sphere_μB": 3.09, "best_other_order_less_best_altermagnet_meV_per_magnetic_atom": -40}, "ground_state": {"method": "r²SCAN", "program": "dft", "energy_above_hull_meV_per_atom": 0, "magnetic_order": "antiferromagnetic"}, "notes_on_the_results": {"notes": ["It isn't an altermagnet, since an inversion takes one spin's atoms to the other's, which makes the two spins' bands the same at every k-point. Of the orders that were searched, the best altermagnet lies 40 meV per Mn higher. That compares the best order of each sort on the structure and k-points of the search's rougher runs, and so leaves out what each gains by relaxing.", "The remaining notes are on the crystal's structure and ground state.", "Without a U, the gap in r²SCAN of a compound with moments on an open d shell can be several times too narrow."]}}